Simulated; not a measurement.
{"material": "amorphous Co₇₂Si₁₈Ta₁₀", "nominal_atomic_percent": {"Co": 72.0, "Si": 18.0, "Ta": 10.0}, "how_its_cells_were_made": "The learned potential PET-OMat-S 1.0 cooled 4 melts of about 100 atoms (starting temperature 2000 to 2200 K) at 21 to 71 K/ps, with its pressure corrected to DFT's, to 45% of their starting temperature, and then to 300 K in a few ps. VASP, in r²SCAN at one k-point, with collinear spin from a ferromagnetic start, then relaxed each glass's atoms and volume at 0 K. So fast a quench leaves more disorder than a real glass has, and the composition may really crystallise or unmix.", "cell": "Number 3 of 4. One cell's values scatter about the glass's.", "atoms_in_the_cell": {"Co": 72, "Si": 18, "Ta": 10}, "structure": {"method": "A learned potential's quench, relaxed in r²SCAN by VASP.", "cubic_cell_side_angstrom": 10.511, "positions_angstrom": {"Co": [[5.36, 7.68, 2.68], [2.26, 4.11, 4.22], [8.98, 1.98, 2.83], [6.92, 0.14, 9.9], [3.77, 9.52, 6.6], [0.57, 1.72, 9.38], [9.88, 0.68, 4.96], [9.72, 8.84, 7.57], [4.63, 5.98, 9.41], [5.58, 3.13, 6.74], [9.96, 8.34, 1.09], [1.58, 8.31, 3.09], [4.51, 2.9, 4.17], [6.62, 2.72, 0.23], [3.75, 9.7, 9.14], [0.54, 1.47, 1.29], [4.47, 1.26, 5.92], [4.47, 3.9, 0.31], [0.18, 9.94, 9.66], [8.35, 4.21, 1.54], [6.38, 5.31, 0.61], [7.33, 7.57, 6.82], [2.43, 2.86, 1.84], [0.24, 0.35, 7.14], [3.57, 8.87, 1.41], [5.71, 8.07, 0.26], [7.06, 6.33, 9.1], [9.46, 8.04, 3.4], [9.33, 3.05, 5.04], [0.06, 10.17, 3.03], [1.64, 7.2, 0.99], [4.1, 6.33, 1.24], [10.22, 6.13, 2.02], [3.83, 3.93, 8.28], [0.16, 3.93, 2.94], [3.39, 6.51, 3.65], [3.76, 8.92, 3.92], [7.25, 7.85, 4.04], [10.39, 4.99, 8.63], [7.1, 1.02, 1.65], [6.41, 1.46, 3.95], [5.33, 5.69, 7.17], [7.41, 9.96, 7.55], [4.84, 7.38, 5.6], [0.99, 2.25, 5.89], [6.84, 3.72, 4.76], [0.79, 7.05, 6.92], [8.31, 4.11, 9.59], [0.84, 6.39, 4.3], [1.93, 5.31, 2.22], [0.56, 7.4, 9.39], [2.37, 5.04, 10.37], [4.12, 4.39, 2.51], [7.21, 2.1, 8.46], [6.15, 5.57, 3.08], [9.73, 2.75, 7.65], [9.22, 6.14, 10.44], [8.56, 9.3, 5.56], [4.75, 1.75, 9.59], [1.58, 3.52, 7.98], [5.69, 9.94, 2.68], [2.7, 0.71, 0.24], [3.22, 7.51, 7.75], [7.49, 9.01, 1.58], [7.88, 6.8, 1.75], [2.82, 5.61, 6.14], [8.08, 10.3, 3.57], [4.63, 1.82, 1.81], [2.41, 0.32, 2.6], [0.28, 8.8, 5.26], [8.88, 1.94, 0.01], [9.26, 6.89, 5.6]], "Si": [[9.18, 10.5, 1.14], [6.04, 4.12, 8.9], [6.35, 3.31, 2.45], [9.14, 6.66, 7.97], [4.6, 4.97, 4.93], [9.02, 0.65, 8.6], [5.43, 0.47, 7.8], [3.21, 7.61, 9.99], [4.98, 10.44, 0.52], [0.94, 1.95, 3.63], [1.38, 9.53, 0.99], [2.47, 7.84, 5.5], [6.75, 6.04, 5.3], [3.07, 3.14, 6.12], [2.58, 2.79, 9.97], [4.21, 0.68, 3.82], [2.1, 5.72, 8.29], [1.64, 9.16, 7.85]], "Ta": [[2.73, 1.13, 7.87], [5.54, 8.27, 8.23], [0.34, 4.65, 6.07], [5.94, 9.68, 5.34], [7.98, 4.47, 7.01], [7.75, 1.48, 6.05], [2.0, 0.06, 5.16], [8.31, 8.53, 9.67], [0.15, 3.85, 0.35], [8.75, 5.22, 3.9]]}}, "density": {"method": "The volume that VASP's r²SCAN gave after the learned potential's quench.", "known_error": "Against 31 measured amorphous metals it was 3% high on average, and its root-mean-square error in a change was 9%.", "g_per_cm3": 9.38}}